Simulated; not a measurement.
{"formula": "Y3Pd3In2Sn", "space_group": "Amm2", "property": "electric field gradients and quadrupole couplings", "method": {"name": "r²SCAN", "program": "our DFT code", "known_error": "In our tests on 74 crystals, 83 quadrupole couplings of various elements lay typically 10% from the measured ones, and within 25% four times in five, though small ones can be far off."}, "notes": ["The gradients are for atoms at rest. Vzz is the tensor's principal value of largest size. A coupling is the size of eQVzz/h, for the isotope's tabulated quadrupole moment Q (Stone, IAEA, INDC(NDS)-0833, 2021). A site's number counts its element's sites in the structure's order.", "Spin–orbit coupling is left out, which can move the gradients at and beside In and Sn. In our tests it moved some heavy elements' by next to nothing, and Bi's in Bi₂Se₃ by over half."], "caution": "Some of these results are doubtful; see the notes after them.", "values": {"sites": {"Y1": {"Vzz_1e21_V_per_m2": 2.76, "asymmetry": 0.23}, "Y2": {"Vzz_1e21_V_per_m2": 2.13, "asymmetry": 0.32}, "Pd1": {"Vzz_1e21_V_per_m2": 5.8, "asymmetry": 0.03, "isotope": "105Pd", "quadrupole_coupling_size_MHz": 92.6, "highest_NQR_line_MHz": 27.8}, "Pd2": {"Vzz_1e21_V_per_m2": 16.0, "asymmetry": 0.11, "isotope": "105Pd", "quadrupole_coupling_size_MHz": 255, "highest_NQR_line_MHz": 76.2}, "In": {"Vzz_1e21_V_per_m2": -7.83, "asymmetry": 0.13, "Vzz_axis": "at 88° to its shortest bond (to Pd)", "isotope": "115In", "quadrupole_coupling_size_MHz": 146, "highest_NQR_line_MHz": 24.3}, "Sn": {"Vzz_1e21_V_per_m2": -9.1, "asymmetry": 0.41}}}, "structure": {"cell": {"a": 3.799, "b": 13.302, "c": 7.726}, "sites": [["Y", "2a", 0, 0, 0], ["Y", "4d", 0, 0.2043, 0.3931], ["Pd", "2a", 0, 0, 0.5892], ["Pd", "4e", 0.5, 0.1661, 0.0968], ["In", "4e", 0.5, 0.1302, 0.7276], ["Sn", "2b", 0.5, 0, 0.3343]], "relaxed_in": "r²SCAN", "starting_structure": "a guess, made by putting other elements into another crystal's structure, and relaxing or resizing it with learned potentials"}, "ground_state": {"method": "r²SCAN", "program": "our DFT code", "energy_above_hull_meV_per_atom": 0, "magnetic_order": "none"}, "notes_on_the_results": {"notes": ["Among the atoms of In, Vzz lies along 2 different directions.", "By Löwdin's projections, In's p orbital along the axis of Vzz holds 0.92 electrons, and the two across it 0.77 each on average. These counts move charge from anions to cations, so they compare only between sites with like neighbours, and to about 0.03 electron. In our tests an imbalance of under 0.2 electron followed the gradient poorly.", "The gradient at Pd1 and Pd2 is what is left of large parts that cancel. In our repeats of gradients over 0.3 × 10²¹ V/m² that passed our other checks, our DFT code's and VASP's sizes differed by over a quarter at 3 of 36 sites of Pd and 12 of 55 of Pt.", "At Y1, Y2, Pd1, Pd2 and Sn, a coarser mesh of k-points may change the gradient by up to a quarter, or by 0.04 × 10²¹ V/m² where it is small."]}, "run_times": {"this_property": ["Our DFT code, r²SCAN single point with electric field gradients, 2 runs (9 atoms): 23 s (1,056 k-points) and 40 s (2,048 k-points) on 16 vCPUs (AMD EPYC).", "Our DFT code, r²SCAN single point (9 atoms, 480 k-points): 52 s on 4 vCPUs (AMD EPYC).", "Together these used 20 vCPU-minutes."]}}